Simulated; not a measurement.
{"formula": "Ba2DySbO6", "space_group": "Fm-3m", "property": "point defect", "of": {"defect": "Dy on Ba's site"}, "method": {"name": "r²SCAN supercell at one k-point, searched from several starting structures in PBEsol, corrected for its size, and set against HSE06's band edges, with the 4f electrons of Dy held in the core, as many as Dy³⁺ has", "program": "VASP 6.6.1, with our DFT code for the band edges and the permittivity, and pydefect 0.10.1 for the correction", "known_error": "This sort of defect wasn't checked systematically, but donors' levels deeper than 0.1 eV were 0.4 eV from measured ones on average, and anion vacancies' 0.6 eV; any level at which the 4f shell of Dy gains or loses an electron is missing, and so is any charge that needs one; formation energies were 0.5 eV off for Schottky and Frenkel pairs, nearly all in halides, and a like calculation of neutral oxygen vacancies was 0.8 eV off."}, "notes": ["The remaining notes are on the crystal's structure and ground state.", "Dy is calculated as trivalent, with its 4f electrons held in the core, so their moment and levels are left out. Its PAW file is pslibrary's, regenerated with an added f projector that was set by agreement with VASP.", "The gap in r²SCAN is usually too narrow, but the 4f levels that are left out, above all Pr's and Tb's, can really lie inside a wide gap, and make the real one narrower still.", "The ground state's values with spin–orbit coupling are our DFT code's without it, plus the changes that VASP finds in r²SCAN, since our DFT code can't add it with our PAW files that hold 4f electrons in the core."], "caution": "Some of these results are doubtful; see the notes after them.", "structure": {"cell": {"a": 8.434}, "sites": [["Ba", "8c", 0.25, 0.25, 0.25], ["Dy", "4a", 0, 0, 0], ["Sb", "4b", 0.5, 0.5, 0.5], ["O", "24e", 0.2639, 0, 0]], "relaxed_in": "r²SCAN", "starting_structure": "a measured one from the Crystallography Open Database"}, "values": {"host_band_gap_eV": 5.64, "stable_charges": [1, -1, -3], "further_charges_may_be_stable": true, "transition_levels": [{"charges": "+1/-1", "above_valence_band_eV": 4.24, "below_conduction_band_eV": 1.4}, {"charges": "-1/-3", "above_valence_band_eV": 4.57, "below_conduction_band_eV": 1.06}], "formation_energy_with_fermi_level_at_valence_band_top_eV": {"+1": -0.98, "-1": 7.49, "-2": 12.62, "-3": 16.64}, "formation_energy_with_fermi_level_in_mid_gap_eV": 1.83, "growth_for_these_energies": {"favours_the_defect": "most", "chemical_potentials_from_elements_at_0_K_eV": {"Dy": -5.77, "Ba": -3.91}, "in_equilibrium_with": ["elemental Sb", "solid Dy₃SbO₇ (structure by analogy)", "solid Dy₂O₃ from the Materials Project"]}, "opposite_growth": {"chemical_potentials_from_elements_at_0_K_eV": {"Dy": -9.25, "Ba": -4.5}, "in_equilibrium_with": ["O₂ gas at 1000 K and 1 bar", "solid Ba₄DySbO₈ (structure by analogy)", "solid Ba₅Sb₂O₁₀ (structure by analogy)"], "adds_to_formation_energy_eV": 2.9}}, "ground_state": {"method": "r²SCAN", "program": "our DFT code", "energy_above_hull_meV_per_atom": 0, "magnetic_order_without_4f_moments": "none"}, "notes_on_the_results": {"notes": ["Charges from +1 to −3 were calculated, in a supercell of 60 atoms whose images lie 10.3 Å apart. There, at one mean-value k-point, away from Γ, VASP relaxed 18 defect structures with PBEsol, and then, with r²SCAN, the best at each charge that the defect held. A relaxation stops, often at its first step in the second functional, once it is predicted to gain under 4 meV more in the first or 8 meV in the second, and that gain is counted. One that runs out of steps may have up to 50 meV left. The size correction (after Kumagai and Oba) uses a static permittivity of 22.", "Aligned by the mean electrostatic potential, HSE06's valence-band top lies 0.79 eV below r²SCAN's, and its conduction-band bottom 0.27 eV above r²SCAN's, whose gap is 4.58 eV with the supercell's settings. These values leave out spin–orbit coupling, which hardly changes the ground state's gap. The 4f electrons of Dy are held in the core, so any band edge, level or trapping that they would bring is left out. Unless it is said below, a deep level stays put while those edges move, so its depth changes by that edge's shift.", "The level (+1/−1) takes more than one electron at once, but there the charge 0 lies 0.06 eV higher with its electron self-trapped (and its self-interaction taken out), so near that a negative U isn't shown. The level (−1/−3) takes more than one electron at once (negative U), and there the charge −2 lies 0.55 eV higher.", "At a charge of +1, it has 6 O at 2.30 to 2.49 Å, where Ba had 12 O at 2.98 Å (of which 6 O are now 3.35 to 3.59 Å away), and lies 0.6 Å off the site. At a charge of −1, it has 7 O at 2.05 to 2.69 Å, where Ba had 12 O at 2.98 Å (of which 5 O are now 3.40 to 3.73 Å away), and lies 0.5 Å off the site, and one O atom has moved 1.5 Å towards the defect's site. At a charge of −3, it has 7 O at 2.08 to 2.58 Å, where Ba had 12 O at 2.98 Å (of which 5 O are now 3.53 to 3.95 Å away), and lies 0.6 Å off the site, and one O atom has moved 1.6 Å towards the defect's site.", "The following capture's numbers are only for information, and aren't settled, since one of its two states is never stable. At a charge of 0 the defect can capture a hole from the valence-band top, which frees 4.29 eV. The atoms then move, by 2.1 amu^½ Å in mass-weighted distance, and give 1.52 eV to phonons, so the emission peaks at 2.77 eV. Of that relaxation, 0.37 eV is the correction for the cell's size, mostly for the ions' polarisation beyond it. The motion and its forces are only those within the cell. By the forces that set off that motion, the phonons' mean energy is 71 meV, and so the Huang–Rhys factor is 21. That makes the band 0.78 eV wide at half its height in the cold, and 0.83 eV at 300 K. The two states' parabolas cross 1.3 eV up, which is the classical barrier to capture without light. Any error in HSE06's gap passes into these energies. This capture is at the level (+1/0), 4.29 eV above the valence-band top and 1.34 eV below the conduction-band bottom. That isn't among the levels above, since the state at a charge of 0 misses being stable by 0.06 eV where it comes nearest. In that state the electron traps itself. 28% of its orbital is on one Sb, with 50% in all on six O nearby. The Sb's 6 bonds to O, of 1.97 to 2.03 Å, lengthen by between 0.09 and 0.17 Å.", "At a charge of −3 at least one starting structure didn't settle, or rearranged the whole cell, and is left out.", "With the Fermi level at the valence-band top, the formation energy is 3.31 eV at a charge of 0. By these runs that charge is never stable.", "O₂ is taken as no richer than at 1000 K and 1 bar, and all else is at 0 K. With the Fermi level less than 0.98 eV above the valence-band top, or less than 0.09 eV below the conduction-band bottom, its energy is below zero, so it would form until it had pushed the Fermi level back.", "By this method, the last two electrons at a charge of −3 leave the spin as it was, and this Dy's bonds about as long. So they may be a pair that the perfect crystal would trap too, which wasn't calculated, and that charge may not be the defect's own. This Dy has its usual valence at a charge of +1, so at −1 and −3 the last electrons may be trapped on the host's atoms beside it. Only the nearest neighbours are listed, so longer bonds may be left out. HSE06 often makes so wide a gap too narrow, by a few tenths of an eV or, in the widest, by over 2 eV, so levels may lie further from one edge or both than is given, and one just inside the true gap may be missed. The edges' error also passes into the formation energies of charged states, and of those with a shallow or localised carrier."]}, "run_times": {"this_property": ["Our DFT code, r²SCAN single point (10 atoms, 4×4×4 k-mesh): 7 s on 4 vCPUs (Intel Xeon Platinum 8488C).", "Our DFT code, HSE06 single point with band energies (10 atoms, 4×4×4 k-mesh, bands at 1 k-point): 17 s on 16 vCPUs (Intel Xeon).", "Our DFT code, r²SCAN single point with band energies (10 atoms, 5×5×5 k-mesh, bands at 4 k-points): 6 s on 4 vCPUs (Intel Xeon).", "Our DFT code, r²SCAN DFPT Γ-point phonons, permittivity and Born charges with their ground state (10 atoms, 4×4×4 k-mesh, 4×4×4 k-mesh for the field's response in a reduced basis, 8×8×8 k-mesh for the sum of the electric susceptibility): 5.1 min on 4 vCPUs (Intel Xeon 6975P-C).", "pydefect, finite-size charge corrections, 28 runs: 2 to 3 s each on 4 vCPUs (AMD EPYC), summing to 66 s.", "Its runs, timed or not, include those on the perfect crystal, and any on an element, but not those behind its hull of competing phases."]}}